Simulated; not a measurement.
{"formula": "Ag2In2SeS3", "space_group": "C2", "property": "electric field gradients and quadrupole couplings", "method": {"name": "r²SCAN+rVV10", "program": "dft", "known_error": "In our tests on 74 crystals, 83 quadrupole couplings of various elements lay typically 10% from the measured ones, and within 25% four times in five, though small ones can be far off."}, "notes": ["The gradients are for atoms at rest. Vzz is the tensor's principal value of largest size. A coupling is the size of eQVzz/h, for the isotope's tabulated quadrupole moment Q (Stone, IAEA, INDC(NDS)-0833, 2021). A site's number counts its element's sites in the structure's order.", "Spin–orbit coupling is left out, which can move the gradients at and beside In. In our tests it moved some heavy elements' by next to nothing, and Bi's in Bi₂Se₃ by over half.", "The remaining notes are on the crystal's structure and ground state.", "r²SCAN+rVV10 puts Cu's and Ag's filled d levels too high, so such a compound's gap is typically 0.6 to 1.1 eV too narrow, and can close."], "caution": "Some of these results are doubtful; see the notes after them.", "structure": {"cell": {"a": 12.831, "b": 5.874, "c": 5.975, "beta": 117.36}, "sites": [["Ag", "4c", 0.1349, 0, 0.865], ["In", "4c", 0.1249, 0.4865, 0.3767], ["Se", "2a", 0, 0.746, 0], ["S", "2b", 0, 0.2497, 0.5], ["S", "4c", 0.2479, 0.2333, 0.2634]], "relaxed_in": "r²SCAN+rVV10", "starting_structure": "a calculated one from the Open Quantum Materials Database"}, "values": {"sites": {"Ag": {"Vzz_1e21_V_per_m2": 4.01, "asymmetry": 0.53}, "In": {"Vzz_1e21_V_per_m2": 0.73, "asymmetry": 0.29, "Vzz_axis": "at 47° to its shortest bond (to S)", "isotope": "115In", "quadrupole_coupling_size_MHz": 13.6, "highest_NQR_line_MHz": 2.26}, "Se": {"Vzz_1e21_V_per_m2": -17.0, "asymmetry": 0.63}, "S1": {"Vzz_1e21_V_per_m2": -6.32, "asymmetry": 0.94, "isotope": "33S", "quadrupole_coupling_size_MHz": 10.6, "highest_NQR_line_MHz": 6.03}, "S2": {"Vzz_1e21_V_per_m2": -7.18, "asymmetry": 0.7, "isotope": "33S", "quadrupole_coupling_size_MHz": 12.0, "highest_NQR_line_MHz": 6.5}}}, "ground_state": {"method": "r²SCAN+rVV10", "program": "dft", "energy_above_hull_meV_per_atom": 7, "magnetic_order": "none"}, "notes_on_the_results": {"notes": ["By Löwdin's projections, In's p orbital along the axis of Vzz holds 0.50 electrons, and the two across it 0.52 each on average. These counts move charge from anions to cations, so they compare only between sites with like neighbours, and to about 0.03 electron. So small an imbalance says little about the gradient.", "Where the asymmetry is near 1, Vzz's sign and axis say little."]}, "run_times": {"this_property": ["r²SCAN+rVV10 single point with electric field gradients (8 atoms, 200 k-points): 21 s on 4 vCPUs (AMD EPYC).", "r²SCAN+rVV10 single point (8 atoms, 200 k-points): 36 s on 4 vCPUs (AMD EPYC).", "Together these used 3.8 vCPU-minutes."]}}